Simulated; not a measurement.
{"formula": "NH4SbO2", "space_group": "P2_1/c", "property": "electric field gradients and quadrupole couplings", "method": {"name": "r²SCAN+rVV10", "program": "dft", "known_error": "In our tests on 74 crystals, 83 quadrupole couplings of various elements lay typically 10% from the measured ones, and within 25% four times in five, though small ones can be far off."}, "notes": ["The gradients are for atoms at rest. Vzz is the tensor's principal value of largest size. A coupling is the size of eQVzz/h, for the isotope's tabulated quadrupole moment Q (Stone, IAEA, INDC(NDS)-0833, 2021). A site's number counts its element's sites in the structure's order.", "Spin–orbit coupling is left out, which can move the gradients at and beside Sb. In our tests it moved some heavy elements' by next to nothing, and Bi's in Bi₂Se₃ by over half.", "Our tests had no ²H, and no ¹⁴N in a molecule. Where water or a CH₃, NH₃ or NH₄ group turns, a measured coupling is an average, and can be far smaller.", "The remaining notes are on the crystal's structure and ground state.", "The gap in r²SCAN+rVV10 is typically 20 to 30% too narrow, by our tests."], "caution": "Some of these results are doubtful; see the notes after them.", "structure": {"cell": {"a": 5.283, "b": 4.773, "c": 12.63, "beta": 92.69}, "sites": [["N", "4e", 0.2472, 0.2466, 0.005], ["H", "4e", 0.0916, 0.2489, 0.0525], ["H", "4e", 0.2417, 0.0633, 0.9586], ["H", "4e", 0.2407, 0.0736, 0.4563], ["H", "4e", 0.4148, 0.2495, 0.0508], ["Sb", "4e", 0.2645, 0.724, 0.2485], ["O", "4e", 0.2336, 0.7438, 0.8985], ["O", "4e", 0.3696, 0.1786, 0.7519]], "relaxed_in": "r²SCAN+rVV10", "starting_structure": "a guess, made by putting other elements into another crystal's structure, and relaxing or resizing it with learned potentials"}, "values": {"sites": {"N": {"Vzz_1e21_V_per_m2": 0.92, "asymmetry": 0.58, "isotope": "14N", "quadrupole_coupling_size_MHz": 0.456, "highest_NQR_line_MHz": 0.408}, "H1": {"Vzz_1e21_V_per_m2": 2.51, "asymmetry": 0.01, "isotope": "2H", "quadrupole_coupling_size_MHz": 0.174, "highest_NQR_line_MHz": 0.131}, "H2": {"Vzz_1e21_V_per_m2": 2.11, "asymmetry": 0.04, "isotope": "2H", "quadrupole_coupling_size_MHz": 0.146, "highest_NQR_line_MHz": 0.111}, "H3": {"Vzz_1e21_V_per_m2": 2.04, "asymmetry": 0.04, "isotope": "2H", "quadrupole_coupling_size_MHz": 0.141, "highest_NQR_line_MHz": 0.107}, "H4": {"Vzz_1e21_V_per_m2": 2.71, "asymmetry": 0.02, "isotope": "2H", "quadrupole_coupling_size_MHz": 0.187, "highest_NQR_line_MHz": 0.141}, "Sb": {"Vzz_1e21_V_per_m2": -40.7, "asymmetry": 0.46, "Vzz_axis": "at 42° to its shortest bond (to O)", "isotope": "121Sb", "quadrupole_coupling_size_MHz": 534, "highest_NQR_line_MHz": 154}, "O1": {"Vzz_1e21_V_per_m2": 7.31, "asymmetry": 0.16, "isotope": "17O", "quadrupole_coupling_size_MHz": 4.52, "highest_NQR_line_MHz": 1.35}, "O2": {"Vzz_1e21_V_per_m2": 8.44, "asymmetry": 0.87, "isotope": "17O", "quadrupole_coupling_size_MHz": 5.22, "highest_NQR_line_MHz": 1.41}}}, "ground_state": {"method": "r²SCAN+rVV10", "program": "dft", "energy_above_hull_meV_per_atom": 0, "magnetic_order": "none"}, "notes_on_the_results": {"notes": ["By Löwdin's projections, Sb's p orbital along the axis of Vzz holds 0.93 electrons, and the two across it 0.55 each on average. These counts move charge from anions to cations, so they compare only between sites with like neighbours, and to about 0.03 electron. In our tests such counts followed large changes of a gradient, but not always those of about 10%.", "Where the asymmetry is near 1, Vzz's sign and axis say little."]}, "run_times": {"this_property": ["r²SCAN+rVV10 single point with electric field gradients (32 atoms, 120 k-points): 14 s on 16 vCPUs (Intel Xeon).", "r²SCAN+rVV10 single point (32 atoms, 120 k-points): 17 s on 16 vCPUs (Intel Xeon).", "Together these used 8.3 vCPU-minutes."]}}